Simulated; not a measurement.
{"formula": "Ca4As2S", "space_group": "I-42d", "property": "electronic permittivity and Born charges", "method": {"name": "HSE06 perturbation theory, with the ions held, on the structure from r²SCAN", "program": "dft", "known_error": "In our tests of HSE06 on 19 crystals without moments, the electronic permittivity was typically 2% from the measured one, and at worst 35% too low."}, "notes": ["The indices and the reflectance, at normal incidence, hold well below the gap and above the vibrations, and the polarisability is by Clausius and Mossotti's relation. A single permittivity is a mean over directions, and the single index and the reflectance follow from the mean electronic permittivity. The principal indices are listed lowest first, and the birefringence is their spread.", "Tensors have x along a and y in the plane of a and b, and a Born tensor is that of the atom at its site's listed position, with a row for each direction of the field.", "The structure's stability wasn't tested in HSE06.", "The remaining notes are on the crystal's structure and ground state.", "The gap in r²SCAN is typically 20 to 30% too narrow, by our tests."], "caution": "Some of these results are doubtful; see the notes after them.", "values": {"electronic_permittivity": 6.98, "refractive_index": 2.64, "principal_refractive_indices": [2.632, 2.632, 2.661], "birefringence": 0.029, "reflectance_below_the_gap": 0.203, "electronic_polarisability_Å3_per_formula_unit": 27.3, "electronic_permittivity_tensor": [[6.93, 0, 0], [0, 6.93, 0], [0, 0, 7.08]], "born_charges_e": [{"site": "Ca", "mean": 2.22, "tensor": [[2.33, -0.16, -0.19], [-0.13, 2.08, 0.03], [-0.14, 0.04, 2.25]]}, {"site": "As", "mean": -3.02, "tensor": [[-2.91, 0, 0], [0, -3.05, 0.18], [0, 0.1, -3.09]]}, {"site": "S", "mean": -2.85, "tensor": [[-2.87, -0.07, 0], [0.07, -2.87, 0], [0, 0, -2.82]]}]}, "structure": {"cell": {"a": 8.803, "c": 8.877}, "sites": [["Ca", "16e", 0.0694, 0.1849, 0.3102], ["As", "8d", 0.3679, 0.25, 0.125], ["S", "4a", 0, 0, 0]], "relaxed_in": "r²SCAN", "starting_structure": "a calculated one from the Alexandria database"}, "ground_state": {"method": "r²SCAN", "program": "dft", "energy_above_hull_meV_per_atom": 17, "magnetic_order": "none"}, "notes_on_the_results": {"notes": ["Those differ slightly, which adds to the error of any difference between the runs, and can by itself fail a check.", "The field's first k-mesh was too coarse, so HSE06's response is from a finer one."]}, "run_times": {"this_property": ["HSE06 single point (14 atoms, 16 k-points): 20 s on 16 vCPUs (AMD EPYC).", "HSE06 DFPT permittivity and Born charges with their ground state (14 atoms, 16 k-points): 11 min on 16 vCPUs (AMD EPYC).", "r²SCAN DFPT permittivity and Born charges with their ground state (14 atoms, 16 k-points): 2.8 min on 4 vCPUs (AMD EPYC).", "r²SCAN DFPT permittivity and Born charges with their ground state (14 atoms, 45 k-points, further k-points of its own for the field's response): 19 s on 16 vCPUs (AMD EPYC).", "HSE06 DFPT permittivity and Born charges with their ground state (14 atoms, 4×4×4 k-mesh, further k-points of its own for the field's response): 1.9 min on 32 vCPUs (AMD EPYC).", "Together these used 4.3 vCPU-hours."]}}